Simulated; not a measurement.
{"formula": "Y3Ru3Ga8", "space_group": "Immm", "property": "Mössbauer parameters", "of": {"nucleus": "99Ru"}, "method": {"name": "r²SCAN", "program": "dft", "known_error": "In our tests its isomer shifts missed 11 measured ones by 0.06 mm/s on average, of a range of 1.9."}, "notes": ["The parameters are for atoms at rest. Velocities are for the γ ray of 89.4 keV. The coupling is eQVzz, for the excited level's tabulated quadrupole moment Q of +231 mb (Stone, IAEA, INDC(NDS)-0833, 2021). A site's number counts its element's sites in the structure's order.", "The isomer shift is against Ru metal, from the density at the nucleus by a straight line that is fitted to the measured shifts of 11 sites. Four of those are complex ions, which we calculated in salts of our own choice. We haven't compared this nucleus's calculated couplings with measured ones."], "structure": {"cell": {"a": 4.164, "b": 9.686, "c": 12.492}, "sites": [["Y", "2a", 0, 0, 0], ["Y", "4i", 0, 0, 0.3332], ["Ru", "2d", 0.5, 0, 0.5], ["Ru", "4h", 0, 0.2292, 0.5], ["Ga", "8l", 0, 0.2856, 0.1194], ["Ga", "8l", 0, 0.3661, 0.3303]], "relaxed_in": "r²SCAN", "starting_structure": "a calculated one from the Alexandria database"}, "values": {"sites": {"Ru1": {"isomer_shift_mm_per_s": -0.37, "quadrupole_coupling_mm_per_s": -0.24, "Vzz_1e21_V_per_m2": -3.06, "asymmetry": 0.48, "Vzz_axis": "along b"}, "Ru2": {"isomer_shift_mm_per_s": -0.4, "quadrupole_coupling_mm_per_s": -0.14, "Vzz_1e21_V_per_m2": -1.87, "asymmetry": 0.41, "Vzz_axis": "along c"}}, "mean_isomer_shift_mm_per_s": -0.39}, "ground_state": {"method": "r²SCAN", "program": "dft", "energy_above_hull_meV_per_atom": 47, "magnetic_order": "none"}, "notes_on_the_results": {"notes": ["By Löwdin's projections, Ru1's d orbitals hold 7.46 electrons, and dxy + dx²−y² − (dxz + dyz)/2 − dz² is +0.14, with z along the axis of Vzz; Ru2's d orbitals hold 7.50 electrons, and dxy + dx²−y² − (dxz + dyz)/2 − dz² is +0.03, with z along the axis of Vzz. These counts move charge from anions to cations, so they compare only between sites with like neighbours, and to about 0.03 electron. A positive imbalance makes Vzz more positive, but uneven p orbitals, which aren't counted, often outweigh it."]}, "run_times": {"this_property": ["r²SCAN single point with electric field gradients, 2 runs (14 atoms): 11 s (375 k-points) and 27 s (675 k-points) on 16 vCPUs (Intel Xeon).", "r²SCAN single point (14 atoms, 375 k-points): 10 s on 16 vCPUs (AMD EPYC).", "Together these used 13 vCPU-minutes."]}}